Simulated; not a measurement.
{"title": "Selective deposition: Ru(tmm)(CO)₃ [tricarbonyl(trimethylenemethane)ruthenium] on a layer of the inhibitor PhPO₃H₂ [phenylphosphonic acid] on methylated amorphous SiO₂ (a model of SiOCH), with 2.8 Si–CH₃ and 1.4 OH per nm²", "layer": {"each_molecule_binds_by": "PhPO₃H₂ + OH* → PC₆H₆O₃* + H₂O", "molecules_in_the_full_cell": 1, "molecules_per_nm2": 0.7, "note": "The layer is taken as given here, whether or not it would form and last at a process's temperature."}, "notation": "A star marks what is bound to the surface, and an inhibitor's group is written as its formula in square brackets.", "series": [{"series": "Selective deposition: Ru(tmm)(CO)₃ [tricarbonyl(trimethylenemethane)ruthenium] on a layer of PhPO₃H₂ [phenylphosphonic acid] on each surface", "what_changes": "the surface"}, {"series": "Selective deposition: each precursor on a layer of PhPO₃H₂ [phenylphosphonic acid] on methylated amorphous SiO₂ (a model of SiOCH), with 2.8 Si–CH₃ and 1.4 OH per nm²", "what_changes": "the precursor"}, {"series": "Selective deposition: Ru(tmm)(CO)₃ [tricarbonyl(trimethylenemethane)ruthenium] on a layer of each inhibitor on methylated amorphous SiO₂ (a model of SiOCH), with 2.8 Si–CH₃ and 1.4 OH per nm²", "what_changes": "the inhibitor"}], "method": {"slab": "The slab was cut from a glass that the learned potential PET-MAD-S 1.6 quenched from the melt, and that r²SCAN+rVV10 relaxed to zero stress. Its lower part is held, and the cut bonds there are capped with H or OH. That potential chose which silanols to condense, and CH₃ then took the place of four of the six OH that were left. One OH lies in the open, and the other is sheltered, on a Si that also bears a CH₃. r²SCAN+rVV10 relaxed that, and found none of a learned potential's annealed forms lower. Learned potentials proposed the layer's packing. For this record DFT relaxed all but the 34 held atoms of the slab's 123 (Si₂₉PC₁₀H₂₅O₅₈), in a periodic cell of 12.05 by 12.04 Å at 91° (1.45 nm²) that is 30 Å high.", "dft": "Plane-wave PAW DFT, with a cutoff of 540 eV (around which the plane waves fade out), the Γ point alone, Gaussian smearing of 0.01 eV and a dipole correction. Each gas is one molecule in a box, at the same cutoff. Structures were converged on r²SCAN+rVV10's own forces, to 0.05 eV/Å, or at worst 0.1, unless a doubt says otherwise, by our optimiser, in which a learned potential only chooses the next point. Each energy is then a single point with a search for lower electronic states, magnetic ones included. The values in HSE06-D3(BJ), optB88-vdW, rev-vdW-DF2 and ωB97M-V are such single points on r²SCAN+rVV10's structures, and not those methods' own minima or saddles.", "search": "The structures were proposed by the potential PET-MAD (PET-MAD-S 1.6, learned from r²SCAN without spin), with D3(BJ) added. For binding, the whole precursor was dropped on the layer from up to 32 starts, and the lowest were briefly annealed with the layer. A reaction's own start counts as bound too, unless the potential's way in to it has a hump that would hinder it. A lower start behind such a hump is noted, or listed as a reaction if it binds by over 1.8 eV. Each search's energies count from the lowest, in DFT, of a few forms of the layer alone, among them any lower one that it had itself made. These reactions were searched, unless a note says otherwise: the sort that is fastest on the clean face and up to two others, at the roomiest places that the layer leaves, and the likeliest of a few sorts of attack on the inhibitor. For each, the precursor was lowered into the layer from up to 32 starts, held with its bonds half made, and annealed. The lowest structures were climbed to saddles, or scanned along those bonds. Where the top was low, the precursor was also drawn back out by stages, to look for a higher point on its way in. DFT then converged the best path's top and its products, but didn't follow the path between them. A saddle has a negative curvature in DFT along the reacting bonds, and may have soft unstable motions besides. Where none was reached, the top is a structure that springs held, without the springs' energy, which can lie above or below the true saddle. Where the way in has a top too, the values are for the one whose free energy at 500 K is estimated to be higher, and each rate takes whichever is higher by its own method and temperature. A second learned potential also annealed some of the best structures, and its structure is used where DFT found that clearly lower. A lower pose or path, or another reaction altogether, may exist.", "states": "All of these are r²SCAN+rVV10's, unless a key names another method. An atom's number is its place in the cell, and a bonded neighbour is any atom within about 1.3 times the sum of the covalent radii, which at a saddle can be a mere contact. Energies count from the surface before the step, with any arriving gas far away. A slab's gap and edges are those of the whole thin slab at its k-points, surface states and underside included, so they aren't the material's own. The dipole is the whole cell's, and is positive where its positive end is on top. The room above a site is the mean distance to the inhibitors' nearest heavy atom from points 1.5, 3 and 4.5 Å above it, each counted up to 6 Å. Positions are those of the precursor and the atoms that hold it, with the vacuum along +z.", "rates": "Rates are by transition-state theory, from each named method's energies on r²SCAN+rVV10's structures, with a value for each temperature. The spread is the range of the methods' logarithms. rev-vdW-DF2 and optB88-vdW are close kin, so their agreement shows little. Gases are ideal, with their translation, rigid rotation, symmetry number and spin. Estimated vibrations come from a rule of ours, which turns a gas's rigid motions into soft vibrations and is fitted to calculated ones, so their prefactors are only typical ones. On 919 calculated states, most of them outside that fit, it misses the free energy's thermal part by 12% on average (about 13-fold in a rate at 280 °C), and by far more with bulky ligands, so it's shifted to match a like calculated state where there is one. For a bulky precursor that is bonded or reacting on an insulator's layer, that shift instead comes from fits of ours to how tightly its structure is held, made on about 4,000 calculated states. With each face left out in turn, they miss those states' thermal part by 5% on average (about threefold in a rate at 250 °C). They're less sure in the most crowded states, and at a top that is no saddle. Every site is taken to cover 0.2 nm², to match the calculated one, to ignore its neighbours and to trap each molecule that strikes it while it's empty. Desorption follows from that by detailed balance. “At once” marks a constant over kT/h, about 10¹³ s⁻¹, where this theory fails and no spread is given. A reaction's rate is how fast an unreacted site is converted for good, if that were its only reaction. A product can fall back until its by-product leaves, or until a further step uses it up, which is assumed to take a second. Only the time that a site spends unreacted is counted, so a rate can exceed that step's. The rate includes the wait for a molecule, so it can't exceed the collisions, and methods that all reach that limit may still differ on the barrier. Tunnelling, other conformers and a weakly bound molecule's free gliding are left out, so the spread isn't the whole error. These are single steps on an ideal face, and not rates of growth."}, "known_errors": ["This method's transition states missed our check against measurements: r²SCAN+rVV10 put 18 of 19, mostly of small molecules on silicon and metals, lower against the gas than experiments do, and was off by 0.38 eV on average (76% of their mean size, or 3.7 decades in a rate at 250 °C), and rev-vdW-DF2 by 0.30 eV (59%). A second check judged r²SCAN+rVV10's mean errors by pass marks that we fixed beforehand. Its measurements are mostly of small molecules, and its desorptions mostly of weakly bound ones, near 200 K. The 55 free-energy barriers to desorption from metals were 22% off, mostly too high, which passes, but is no better than guessing one value for all (rev-vdW-DF2 was 30% off, mostly too low, and misses). Without Au and Ag r²SCAN+rVV10's error is 32%, which would miss. The 31 on bare oxides and graphite were 18% off, which passes (rev-vdW-DF2 was 29% off, and misses). The 20 prefactors of desorption were 1.5 decades off, mostly too high, which only just passes, but is no better than guessing one value for all. The 16 free-energy barriers to a first reaction on metals were 26% off, mostly too low, which misses (rev-vdW-DF2 was 26% off, mostly too low, and misses). The 14 free-energy barriers to a layer's decomposition on metals were 51% off, mostly too high, which misses, and is no better than guessing one value for all (rev-vdW-DF2 was 50% off, and misses). The worst was four times too high, in a perfect layer that left its fragments no free site, and 3 more layers gave no value. The 10 chances that a precursor reacts at a collision were 4.2 decades off, too high in 8, which misses, and is no better than guessing one value for all (rev-vdW-DF2 was 4.0 decades off, too high in 8, and misses). About half of those references are our estimates from the dose that saturates a face, whereas the calculation is for its best site. The 12 chances that H₂ or CH₄ reacts at a collision with a metal were 1.6 decades off, too high in 12, which passes (rev-vdW-DF2 was 1.0 decades off, too high in 10, and passes). The 43 full layers' densities were 27% off, which misses. On metals the outcome was right for 42 of 43 molecules that react on heating, and 18 of 27 that leave whole, which misses. Another 5 of its slowest cases hadn't ended. No rate was checked for a precursor of Mo, Ru or Hf, on a native oxide, or for any precursor on a layer.", "The layer is one packing in a small periodic cell, on an ideal slab, and a missing molecule repeats in every cell. A real layer has a range of gaps, and boundaries and dirt, and can spread aside to make room. A co-reactant can also change it, as by hydrolysing a silane's remaining ligands. So these numbers don't say whether a real film grows. No barrier in a layer has been checked against a measurement.", "Forty cases on layers were searched again, from another seed and with twice the effort. In r²SCAN+rVV10, 76 bound states moved by 0.06 eV on average (5% of the binding), and three were lower by 0.2 to 0.9 eV. 126 reactions' tops moved by 0.15 eV (13% of their mean distance from the gas's level): 12 were lower by 0.2 to 1.3 eV, and 14 higher by 0.2 to 1.0. So the fastest rate at 250 °C moved over a hundredfold on 17 of 75 faces. Both searches share their potentials and their rules for sites, and can miss the same path.", "Outside the rates, energies are electronic ones, extrapolated to no smearing, with no zero-point, thermal or entropy terms and no spin–orbit coupling. They hold for this slab and coverage, and the slab's size wasn't varied for this case.", "These are calculated steps on ideal slabs, and no forecast of whether or where a film grows, even where the methods agree. A rule that we built on such steps called 22 of 50 published cases of selective deposition rightly (44%), where always saying “no selectivity” gets 25.", "The SiOCH slab may not be in its lowest form. "], "doubts": ["This is one patch of 1.5 nm² of one glass, whose sites differ from each other and from other patches'. It has strained small rings, and hollows about 5 Å deep. Its methyls are all on top, where a real low-k film also has them inside, and often pores."], "on_the_full_layer": {"the_layer_alone": {"room_above_the_roomiest_site_Å": 5.3, "gap_eV": {"r²SCAN+rVV10": 5.02, "HSE06-D3(BJ)": 5.78}, "band_edges_from_the_vacuum_eV": {"r²SCAN+rVV10": {"highest_filled": -6.76, "lowest_empty": -1.74}, "HSE06-D3(BJ)": {"highest_filled": -7.19, "lowest_empty": -1.41}}, "dipole_e_Å": -0.02}, "binding": {"value": {"quantity": "adsorption energy of the whole precursor, which is negative where it binds", "eV": {"r²SCAN+rVV10": -0.6, "HSE06-D3(BJ)": -0.71, "optB88-vdW": -0.79, "rev-vdW-DF2": -0.49, "ωB97M-V": -0.67}, "agreement": "The slab's 5 methods with dispersion agree on the sign, and span 0.30 eV, or 50% of r²SCAN+rVV10's value."}, "held_by": "no bond or hydrogen bond, going by distances", "shortest_distances_Å": {"its C to an inhibitor's H": 2.18}, "height_of_its_Ru_above_the_undisturbed_layer's_highest_heavy_atom_Å": -1.4, "bader_charge_of_the_bound_molecule_e": 0.03}, "reactions": [{"sort": "addition of the face's O–H to its tmm ligand and its Ru", "equation": "O–H* + Ru(tmm)(CO)₃ → O–Ru(CO)₃(tmm·H)*"}, {"sort": "loss of its CO to the gas", "equation": "Ru(tmm)(CO)₃ → Ru(tmm)(CO)₂* + CO", "outcome": "DFT converged a saddle, which in the learned potential leads from the whole precursor to the products. On the way in between the inhibitors, the potential found no hump that lay above both its own top of the reaction and a level 1.1 eV under the gas.", "values": [{"quantity": "energy of the saddle, from the layer and the gas apart", "eV": {"r²SCAN+rVV10": 1.19, "HSE06-D3(BJ)": 1.12, "optB88-vdW": 0.89, "rev-vdW-DF2": 1.26, "ωB97M-V": 0.93}, "agreement": "The slab's 5 methods with dispersion agree on the sign, and span 0.37 eV, or 31% of r²SCAN+rVV10's value."}, {"quantity": "barrier, from the bound precursor to the saddle", "eV": {"r²SCAN+rVV10": 1.79, "HSE06-D3(BJ)": 1.83, "optB88-vdW": 1.68, "rev-vdW-DF2": 1.76, "ωB97M-V": 1.61}, "agreement": "The slab's 5 methods with dispersion span 0.22 eV, or 12% of r²SCAN+rVV10's value."}, {"quantity": "that top less the same reaction's on the clean face, each from its own reactants apart, in its own cell and at its own best site, which needn't be the same one", "eV": {"r²SCAN+rVV10": -0.01, "HSE06-D3(BJ)": -0.03, "optB88-vdW": -0.06, "rev-vdW-DF2": 0.05, "ωB97M-V": -0.18}, "agreement": "The slab's 5 methods with dispersion disagree on the sign, and span 0.23 eV."}, {"quantity": "reaction energy with all the products on the surface, from the layer and the gas apart", "eV": {"r²SCAN+rVV10": 0.97, "HSE06-D3(BJ)": 0.84, "optB88-vdW": 0.65, "rev-vdW-DF2": 1.06, "ωB97M-V": 0.59}, "agreement": "The slab's 5 methods with dispersion agree on the sign, and span 0.47 eV, or 48% of r²SCAN+rVV10's value."}, {"quantity": "reaction energy with its last product in the gas, from the layer and the gas apart", "eV": {"r²SCAN+rVV10": 1.2, "HSE06-D3(BJ)": 1.12, "optB88-vdW": 0.97, "rev-vdW-DF2": 1.27, "ωB97M-V": 0.84}, "agreement": "The slab's 5 methods with dispersion agree on the sign, and span 0.43 eV, or 36% of r²SCAN+rVV10's value."}], "states": [{"state": "the reaction's top", "energy_eV": 1.19, "lengths_Å": {"Ru124–O76": 2.78, "Ru124–C135": 2.87}, "height_of_its_Ru_above_the_undisturbed_layer's_highest_heavy_atom_Å": -1.3, "bonded_neighbours_Å": {"O76": "Si67 1.61, Si69 1.63", "Ru124": "C139 1.87, C137 1.89, C126 2.07, C128 2.13, C127 2.25, C125 2.30", "C135": "O136 1.13"}, "bader_charges_e": {"O76": -1.67, "Ru124": 0.87, "C135": 1.15}, "gap_eV": {"r²SCAN+rVV10": 3.07, "HSE06-D3(BJ)": 3.96}, "dipole_e_Å": -0.23}, {"state": "the products on the surface", "energy_eV": 0.97, "lengths_Å": {"Ru124–O76": 2.44, "Ru124–C135": 5.69}, "height_of_its_Ru_above_the_undisturbed_layer's_highest_heavy_atom_Å": -1.6, "bonded_neighbours_Å": {"O76": "Si67 1.62, Si69 1.65", "Ru124": "C139 1.87, C137 1.88, C126 2.07, C128 2.14, C125 2.26, C127 2.26", "C135": "O136 1.13"}, "bader_charges_e": {"O76": -1.66, "Ru124": 0.88, "C135": 1.22}, "gap_eV": {"r²SCAN+rVV10": 3.56, "HSE06-D3(BJ)": 4.48}, "dipole_e_Å": -0.33}, {"state": "the surface without what leaves", "energy_eV": 1.2, "lengths_Å": {"Ru124–O76": 2.44}, "height_of_its_Ru_above_the_undisturbed_layer's_highest_heavy_atom_Å": -1.6, "bonded_neighbours_Å": {"O76": "Si67 1.62, Si69 1.65", "Ru124": "C139 1.87, C137 1.88, C126 2.07, C128 2.14, C125 2.26, C127 2.26"}, "bader_charges_e": {"O76": -1.66, "Ru124": 0.88}, "gap_eV": {"r²SCAN+rVV10": 3.56, "HSE06-D3(BJ)": 4.48}, "dipole_e_Å": -0.34}], "positions_Å": {"the reaction's top": "Si67 3.36 10.29 13.94; Si69 5.98 11.25 14.42; O76 4.52 10.73 14.96; Ru124 3.94 10.88 17.67; C125 5.21 9.56 19.06; C126 5.25 10.97 19.27; C127 5.91 11.77 18.30; C128 3.98 11.51 19.70; H129 4.63 8.94 19.72; H130 6.05 9.09 18.56; H131 5.86 12.85 18.41; H132 6.78 11.38 17.79; H133 3.89 12.59 19.83; H134 3.36 10.92 20.36; C135 4.34 8.25 16.60; O136 3.87 7.27 16.93; C137 2.27 10.00 17.80; O138 1.25 9.51 18.01; C139 3.26 12.47 16.96; O140 2.86 13.51 16.67"}}, {"sort": "an attack at a lone pair of the inhibitor's O", "equation": "[C₆H₆O₃P]* + Ru(tmm)(CO)₃ → [C₆H₆O₃P]Ru(tmm)(CO)₂* + CO"}], "rates": {"celsius": [150, 250, 350], "gas_pressure_Pa": 10, "log10_collisions_with_a_site_per_second": [4.2, 4.2, 4.1], "the_whole_molecule": {"vibrations": "estimated", "entropy_of_adsorption_J_per_mol_K_at_250_C_and_1_bar": -184, "desorption": {"log10_prefactor_per_second_at_250_C": 17.6, "arrhenius_activation_energy_eV_at_250_C": {"r²SCAN+rVV10": 0.49, "optB88-vdW": 0.68, "HSE06-D3(BJ)": 0.6, "ωB97M-V": 0.56}, "log10_rate_constant_per_second": {"r²SCAN+rVV10": [11.7, 12.8, "at once"], "rev-vdW-DF2": ["at once", "at once", "at once"], "optB88-vdW": [9.4, 11.0, 12.0], "HSE06-D3(BJ)": [10.4, 11.8, 12.7], "ωB97M-V": [10.9, 12.2, 13.0]}}, "log10_share_of_sites_taken_if_it_did_not_react": {"r²SCAN+rVV10": [-7.5, -8.7, -9.4], "rev-vdW-DF2": [-8.8, -9.7, -10.3], "optB88-vdW": [-5.2, -6.8, -7.9], "HSE06-D3(BJ)": [-6.2, -7.6, -8.6], "ωB97M-V": [-6.7, -8.0, -8.9], "spread": [3.6, 2.9, 2.4]}}, "reactions": [{"equation": "O–H* + Ru(tmm)(CO)₃ → O–Ru(CO)₃(tmm·H)*"}, {"equation": "Ru(tmm)(CO)₃ → Ru(tmm)(CO)₂* + CO", "vibrations": "estimated", "over_its_transition_state_from_the_bound_molecule": {"log10_prefactor_per_second_at_250_C": 13.2, "arrhenius_activation_energy_eV_at_250_C": {"r²SCAN+rVV10": 1.76, "rev-vdW-DF2": 1.73, "optB88-vdW": 1.65, "HSE06-D3(BJ)": 1.81, "ωB97M-V": 1.58}, "log10_rate_constant_per_second": {"r²SCAN+rVV10": [-7.8, -3.8, -1.1], "rev-vdW-DF2": [-7.4, -3.5, -0.8], "optB88-vdW": [-6.5, -2.8, -0.2], "HSE06-D3(BJ)": [-8.3, -4.2, -1.4], "ωB97M-V": [-5.6, -2.1, 0.4], "spread": [2.7, 2.1, 1.8]}}, "log10_reverse_rate_constant_per_second": {"r²SCAN+rVV10": [8.2, 8.8, 9.2], "rev-vdW-DF2": [8.5, 9.0, 9.4], "optB88-vdW": [8.0, 8.6, 9.1], "HSE06-D3(BJ)": [7.5, 8.2, 8.7], "ωB97M-V": [6.7, 7.6, 8.2], "spread": [1.8, 1.4, 1.2]}, "desorption_of_its_by_product": {"log10_prefactor_per_second_at_250_C": 13.8, "arrhenius_activation_energy_eV_at_250_C": {"r²SCAN+rVV10": 0.19, "rev-vdW-DF2": 0.17, "optB88-vdW": 0.29, "HSE06-D3(BJ)": 0.24, "ωB97M-V": 0.22}, "log10_rate_constant_per_second": {"r²SCAN+rVV10": [11.5, 12.0, 12.3], "rev-vdW-DF2": [11.8, 12.2, 12.4], "optB88-vdW": [10.4, 11.1, 11.5], "HSE06-D3(BJ)": [11.0, 11.6, 11.9], "ωB97M-V": [11.2, 11.8, 12.1], "spread": [1.4, 1.1, 0.9]}}, "log10_chance_that_a_colliding_molecule_reacts_before_it_leaves": {"r²SCAN+rVV10": [-19.5, -16.7, -14.7], "rev-vdW-DF2": [-20.4, -17.4, -15.3], "optB88-vdW": [-16.0, -13.8, -12.2], "HSE06-D3(BJ)": [-18.8, -16.0, -14.2], "ωB97M-V": [-16.5, -14.2, -12.6], "spread": [4.4, 3.6, 3.1]}, "log10_rate_per_site_per_second_if_it_were_the_only_reaction": {"r²SCAN+rVV10": [-15.3, -12.5, -10.6], "rev-vdW-DF2": [-16.2, -13.2, -11.1], "optB88-vdW": [-11.7, -9.6, -8.1], "HSE06-D3(BJ)": [-14.5, -11.9, -10.0], "ωB97M-V": [-12.3, -10.1, -8.5], "spread": [4.5, 3.6, 3.0]}}, {"equation": "[C₆H₆O₃P]* + Ru(tmm)(CO)₃ → [C₆H₆O₃P]Ru(tmm)(CO)₂* + CO, where the inhibitor's group is in square brackets", "vibrations": "estimated", "over_its_transition_state_from_the_bound_molecule": {"log10_prefactor_per_second_at_250_C": 12.9, "log10_rate_constant_per_second": {"r²SCAN+rVV10": [-8.5, -4.4, -1.6], "rev-vdW-DF2": [-9.0, -4.8, -1.9], "optB88-vdW": [-8.3, -4.2, -1.5], "HSE06-D3(BJ)": [-9.5, -5.2, -2.3], "ωB97M-V": [-6.8, -3.0, -0.5], "spread": [2.7, 2.2, 1.8]}}, "log10_rate_per_site_per_second_if_it_were_the_only_reaction": {"r²SCAN+rVV10": [-16.0, -13.1, -11.1], "rev-vdW-DF2": [-17.7, -14.5, -12.3], "optB88-vdW": [-13.5, -11.0, -9.4], "HSE06-D3(BJ)": [-15.7, -12.8, -10.9], "ωB97M-V": [-13.5, -11.0, -9.4], "spread": [4.2, 3.5, 2.9]}}]}}, "run_times": ["annealing of the layer with the learned potential PET-MAD and D3(BJ) (123 atoms): 237 s on 16 vCPUs (Intel Xeon).", "search for the precursor's poses on the layer with the learned potential PET-MAD and D3(BJ) (140 atoms): 953 s on 16 vCPUs (AMD EPYC).", "search for the precursor's reaction in the layer with the learned potential PET-MAD and D3(BJ), 3 runs (140 atoms): 1,948 to 2,151 s each on 16 vCPUs (Intel Xeon).", "r²SCAN+rVV10 relaxation of a molecule in the DFT code, with the learned potential PET-MAD choosing the steps, 2 runs (2 to 17 atoms): 14 to 42 s each on 8 vCPUs (AMD EPYC).", "r²SCAN+rVV10 single point of a molecule in the DFT code, with a search for lower electronic states, 2 runs (2 to 17 atoms): 18 to 45 s each on 8 vCPUs (AMD EPYC).", "r²SCAN+rVV10 relaxation, with the learned potential PET-MAD choosing the steps, 12 runs (123 to 140 atoms): 21 to 175 s each on 16 vCPUs (AMD EPYC, Intel Xeon).", "anneals by molecular dynamics, and relaxations with a learned potential, and not DFT, 5 runs (140 atoms): 142 to 184 s each on one shared H100.", "r²SCAN+rVV10 single point, with a search for lower electronic states, 11 runs (123 to 140 atoms): 76 to 296 s each on 16 vCPUs (AMD EPYC, Intel Xeon).", "r²SCAN+rVV10 search for a saddle in the DFT code, with the learned potential PET-MAD choosing the steps, 5 runs (140 atoms): 115 to 478 s each on 16 vCPUs (AMD EPYC, Intel Xeon).", "rev-vdW-DF2 single point, with a search for lower electronic states, 2 runs (123 atoms): 53 to 59 s each on 16 vCPUs (AMD EPYC, Intel Xeon).", "optB88-vdW single point, with a search for lower electronic states, 2 runs (123 atoms): 42 to 46 s each on 16 vCPUs (AMD EPYC).", "HSE06-D3(BJ) single point, with a search for lower electronic states, 2 runs (123 atoms): 245 to 318 s each on 16 vCPUs (AMD EPYC, Intel Xeon).", "ωB97M-V single point, with a search for lower electronic states, 2 runs (123 atoms): 498 to 822 s each on 16 vCPUs (AMD EPYC, Intel Xeon).", "rev-vdW-DF2 single point of a molecule in the DFT code, with a search for lower electronic states, 2 runs (2 to 17 atoms): 12 to 36 s each on 8 vCPUs (AMD EPYC).", "optB88-vdW single point of a molecule in the DFT code, with a search for lower electronic states, 2 runs (2 to 17 atoms): 10 to 38 s each on 8 vCPUs (AMD EPYC).", "HSE06-D3(BJ) single point of a molecule in the DFT code, with a search for lower electronic states (17 atoms): 16 s on one H200.", "ωB97M-V single point of a molecule in the DFT code, with a search for lower electronic states (17 atoms): 24 s on one H200.", "HSE06-D3(BJ) single point of a molecule in the DFT code, with a search for lower electronic states (2 atoms): 11 s on 8 vCPUs (AMD EPYC).", "ωB97M-V single point of a molecule in the DFT code, with a search for lower electronic states (2 atoms): 28 s on 8 vCPUs (AMD EPYC).", "rev-vdW-DF2 single points on 9 structures in the DFT code, with a search for lower electronic states (140 atoms): 396 s on 16 vCPUs (AMD EPYC).", "optB88-vdW single points on 9 structures in the DFT code, with a search for lower electronic states (140 atoms): 560 s on 16 vCPUs (Intel Xeon).", "HSE06-D3(BJ) single points on 9 structures in the DFT code, with a search for lower electronic states (140 atoms): 3,243 s on 16 vCPUs (AMD EPYC).", "ωB97M-V single points on 9 structures in the DFT code, with a search for lower electronic states (140 atoms): 6,152 s on 16 vCPUs (AMD EPYC)."]}